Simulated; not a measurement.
{"formula": "WSi2O6", "space_group": "C2/c", "property": "phonon spectrum", "method": {"name": "harmonic phonons by finite displacements in r²SCAN+U", "program": "Our DFT code for the forces and phonopy 4.13 for the interpolation, with our own scripts for the force constants and sums", "known_error": "In our tests of r²SCAN, 11 of 136 crystals with a measured structure had an imaginary mode, and in 7 crystals whose lowest mode was at 20i to 73i cm⁻¹, VASP's lay within 9 cm⁻¹ of it."}, "notes": ["The LO–TO splitting is from Born charges and ε∞ found by perturbation theory in our DFT code with PBEsol+U, on the crystal as relaxed in PBEsol+U, with a U of 6.2 eV on W, so the longitudinal modes and the highest frequency are less sure than the rest.", "The optical frequencies at Γ are without the shift of the longitudinal modes.", "The zone's boundary is listed only where a wave doubles the cell.", "A negative frequency is an imaginary one.", "Wavevectors q are in the reciprocal axes of the conventional cell.", "The values leave out spin–orbit coupling.", "The remaining notes are on the crystal's structure and ground state.", "The gap in r²SCAN+U may be too narrow, but a U on Mo or W can also open a gap in a crystal that is really a metal.", "The magnetic orders were compared without spin–orbit coupling, which is strong on W, and can change which is lowest.", "r²SCAN+U can choose the wrong magnetic order, or give one to a crystal that really has none."], "caution": "Some of these results are doubtful; see the notes after them.", "structure": {"cell": {"a": 9.724, "b": 9.093, "c": 5.373, "beta": 110.65}, "sites": [["W", "4e", 0, 0.1061, 0.25], ["Si", "8f", 0.1933, 0.4187, 0.2457], ["O", "8f", 0.1237, 0.0641, 0.6352], ["O", "8f", 0.1397, 0.2516, 0.2082], ["O", "8f", 0.1387, 0.4977, 0.4636]], "relaxed_in": "r²SCAN+U (U = 3 eV on W)", "starting_structure": "a calculated one from the Alexandria database"}, "values": {"has_imaginary_modes": true, "most_imaginary_frequency_cm-1": -13, "most_imaginary_at": "q = (0, 1/4, 0)", "highest_frequency_cm-1": 1212, "optical_frequencies_at_gamma_cm-1": [102, 105, 119, 126, 131, 148, 166, 166, 166, 202, 217, 222, 239, 255, 262, 276, 312, 314, 351, 352, 363, 371, 374, 384, 396, 437, 449, 456, 497, 507, 524, 557, 579, 592, 621, 632, 690, 795, 795, 797, 814, 821, 870, 911, 985, 1031, 1070, 1087, 1093, 1126, 1126], "highest_longitudinal_frequency_at_gamma_cm-1": 1212, "frequencies_at_zone_boundary_cm-1": {"q = (1, 0, 0)": [47, 77, 79, 102, 118, 126, 133, 135, 148, 164, 181, 194, 215, 222, 224, 245, 249, 266, 282, 301, 328, 343, 351, 362, 369, 381, 393, 396, 430, 439, 468, 490, 510, 543, 553, 561, 575, 636, 654, 696, 790, 792, 801, 813, 818, 905, 941, 971, 1031, 1088, 1092, 1121, 1145, 1161], "q = (1/2, 1/2, 1/2)": [48, 88, 94, 120, 127, 128, 146, 148, 162, 172, 211, 213, 236, 238, 239, 258, 265, 281, 299, 301, 325, 330, 340, 342, 371, 377, 411, 425, 435, 446, 489, 490, 495, 515, 564, 569, 609, 619, 699, 703, 732, 733, 793, 794, 842, 855, 932, 940, 1048, 1068, 1138, 1138, 1158, 1168], "q = (1/2, 1/2, 0)": [54, 71, 84, 89, 104, 111, 118, 135, 144, 154, 166, 192, 207, 229, 239, 247, 255, 284, 294, 295, 304, 353, 358, 367, 372, 375, 389, 391, 424, 456, 469, 486, 514, 534, 556, 578, 578, 631, 656, 694, 785, 800, 813, 819, 860, 867, 917, 972, 1077, 1087, 1092, 1094, 1127, 1179], "q = (0, 0, 1/2)": [69, 69, 86, 86, 121, 121, 159, 159, 164, 164, 222, 222, 238, 238, 251, 251, 271, 271, 304, 304, 321, 321, 327, 327, 363, 363, 414, 414, 450, 450, 492, 492, 509, 509, 562, 562, 622, 622, 709, 709, 721, 721, 812, 812, 839, 839, 943, 943, 1043, 1043, 1135, 1135, 1170, 1170], "q = (1, 0, 1/2)": [93, 93, 103, 103, 126, 126, 144, 144, 186, 186, 219, 219, 229, 229, 254, 254, 277, 277, 301, 301, 325, 325, 354, 354, 376, 376, 420, 420, 438, 438, 469, 469, 525, 525, 558, 558, 610, 610, 690, 690, 737, 737, 810, 810, 840, 840, 927, 927, 1072, 1072, 1142, 1142, 1154, 1154]}, "dispersion_cm-1": {"(ζ, 0, 0)": {"ζ = 0": [0, 0, 0, 102, 105, 119, 126, 132, 148, 166, 166, 166, 202, 218, 222, 239, 262, 276, 288, 312, 314, 352, 361, 367, 371, 374, 384, 396, 437, 449, 456, 497, 507, 524, 557, 581, 592, 621, 659, 690, 795, 795, 814, 821, 870, 901, 911, 1031, 1063, 1070, 1087, 1093, 1126, 1126], "ζ = 1/2*": [49, 53, 89, 92, 110, 119, 127, 128, 144, 156, 171, 189, 195, 209, 239, 243, 265, 278, 293, 303, 311, 358, 359, 367, 374, 376, 377, 390, 422, 458, 476, 480, 502, 533, 571, 576, 578, 622, 660, 691, 785, 800, 813, 821, 835, 911, 917, 1007, 1032, 1087, 1092, 1122, 1133, 1141], "ζ = 1": [47, 77, 79, 102, 118, 126, 133, 135, 148, 164, 181, 194, 215, 222, 224, 245, 249, 266, 282, 301, 328, 343, 351, 362, 369, 381, 393, 396, 430, 439, 468, 490, 510, 543, 553, 561, 575, 636, 654, 696, 790, 792, 801, 813, 818, 905, 941, 971, 1031, 1088, 1092, 1121, 1145, 1161]}, "(0, ζ, 0)": {"ζ = 0": [0, 0, 0, 102, 105, 119, 126, 131, 148, 166, 166, 172, 202, 217, 222, 240, 255, 262, 276, 312, 314, 351, 352, 363, 374, 383, 396, 403, 437, 456, 458, 503, 507, 524, 557, 579, 592, 632, 654, 690, 795, 796, 797, 814, 821, 870, 911, 985, 1070, 1087, 1087, 1093, 1126, 1212], "ζ = 1/4": [-13, 30, 55, 91, 114, 118, 119, 133, 140, 161, 169, 182, 195, 222, 224, 245, 259, 272, 277, 308, 309, 346, 353, 366, 375, 384, 395, 403, 434, 455, 458, 502, 516, 523, 550, 577, 591, 637, 652, 692, 794, 795, 799, 814, 819, 878, 913, 981, 1066, 1087, 1092, 1093, 1126, 1215], "ζ = 1/2*": [25, 68, 73, 103, 108, 117, 124, 127, 143, 158, 174, 195, 206, 221, 225, 250, 253, 279, 290, 303, 303, 343, 350, 368, 377, 380, 394, 400, 429, 446, 462, 505, 513, 532, 538, 570, 589, 644, 650, 696, 792, 792, 800, 815, 817, 901, 914, 973, 1056, 1088, 1093, 1103, 1125, 1200], "ζ = 1": [47, 77, 79, 102, 118, 126, 133, 135, 148, 164, 181, 194, 215, 222, 224, 245, 249, 266, 282, 301, 328, 343, 351, 362, 369, 381, 393, 396, 430, 439, 468, 490, 510, 543, 553, 561, 575, 636, 654, 696, 790, 792, 801, 813, 818, 905, 941, 971, 1031, 1088, 1092, 1121, 1145, 1161]}, "(0, 0, ζ)": {"ζ = 0": [0, 0, 0, 104, 105, 119, 126, 147, 148, 166, 166, 166, 202, 220, 222, 239, 257, 262, 276, 312, 314, 352, 353, 367, 371, 374, 384, 396, 437, 449, 497, 507, 516, 524, 557, 592, 615, 621, 634, 690, 795, 795, 814, 821, 826, 870, 911, 985, 1031, 1070, 1093, 1126, 1126, 1182], "ζ = 1/6*": [-12, 41, 56, 106, 126, 131, 140, 146, 157, 163, 174, 183, 204, 209, 243, 245, 261, 261, 272, 300, 308, 351, 353, 368, 369, 375, 390, 392, 428, 460, 497, 499, 518, 526, 551, 589, 618, 620, 640, 692, 779, 797, 799, 824, 824, 866, 917, 976, 1033, 1064, 1103, 1130, 1134, 1183], "ζ = 1/4*": [13, 56, 74, 103, 116, 138, 150, 154, 162, 172, 183, 196, 210, 222, 247, 250, 257, 271, 273, 290, 303, 347, 352, 361, 369, 369, 390, 407, 424, 466, 493, 497, 518, 523, 548, 584, 619, 621, 649, 694, 766, 779, 802, 821, 826, 861, 923, 968, 1035, 1058, 1112, 1133, 1143, 1182], "ζ = 1/2": [69, 69, 86, 86, 121, 121, 159, 159, 164, 164, 222, 222, 238, 238, 251, 251, 271, 271, 304, 304, 321, 321, 327, 327, 363, 363, 414, 414, 450, 450, 492, 492, 509, 509, 562, 562, 622, 622, 709, 709, 721, 721, 812, 812, 839, 839, 943, 943, 1043, 1043, 1135, 1135, 1170, 1170]}}, "density_of_states": {"bin_width_cm-1": 100, "percent_of_modes": [6, 15, 15, 14, 9, 9, 5, 5, 6, 4, 4, 7, 0], "percent_imaginary": 0.1}, "mean_frequency_cm-1": null, "zero_point_energy_meV_per_atom": null, "vibrational_entropy_J_per_K_mol_atoms": null, "isochoric_heat_capacity_J_per_K_mol_atoms": null}, "ground_state": {"method": "r²SCAN+U", "program": "our DFT code", "energy_above_hull_meV_per_atom": 84, "magnetic_order": "ferromagnetic", "kind_of_order_is_decided_in_this_method": false}, "notes_on_the_results": {"notes": ["The force constants are from frozen waves at 6 distinct wavevectors, on a superlattice that is at least 10 Å across. One more wave was calculated, where the interpolation was imaginary. One further wave was calculated apart, and the interpolation doesn't use it.", "There are imaginary modes at 1 of the 8 wavevectors that were calculated. The lowest calculated mode is 13i cm⁻¹ at q = (0, 1/4, 0). It has 57% of its kinetic energy on W, 27% on O and 15% on Si, and moves the atoms mostly along c. So the crystal would probably distort at 0 K, unless zero-point motion prevents it. Heat can make such a structure stable, which harmonic phonons can't show. The interpolation between the waves goes down to 41i cm⁻¹, which may be its own error.", "At q = (2/5, 0, −1/5) it gave 40i, and a frozen wave 22.", "The sums over the modes don't count as values, since they need every mode to be real. With every imaginary mode taken as a real one of the same size, the sums over the zone give a mean frequency of 492 cm⁻¹, a zero-point energy of 91.5 meV per atom, and at 298 K an entropy of 15.9 and a heat capacity of 16.1 J/(K·mol of atoms).", "The forces are those of its calculated ferromagnetic order at 0 K.", "The dispersion's lines are in the reciprocal axes of the conventional cell, and run from Γ up to the wave that doubles the primitive cell. A point with * is interpolated, which is least sure for the lowest branches, and can make a real mode imaginary. At ζ = 0 the longitudinal modes have their shift for that direction. A mode with * that lies below the lowest calculated one may be the interpolation's own error. Here the interpolation may well make the lowest modes too soft.", "The remaining notes are on the crystal's structure and ground state.", "Started from a learned potential's guess instead, DFT relaxes the crystal into another form, with space group C2/c and 11.99 Å³ per atom, which is 10 meV per atom lower.", "Another structure of this formula, one from the Materials Project in space group C2/c too, with much the same sites but 3% smaller in volume, lies 10 meV per atom below the crystal.", "The magnetic order is undecided, since the lowest states are too close to rank with confidence.", "The gap depends on the order: in r²SCAN+U and on the same k-points, another state, with opposed spins and no net moment, has a gap that is 0.06 eV wider.", "A U works against bonds between atoms of Mo or W, and favours moments in their place. In this crystal, atoms of Mo or W have moments, and their polyhedra share edges or faces. Not all such neighbours really bond. But if these do, their moments, their couplings and the gap may be false, and a form with shorter bonds may be more stable. An oxide may also seem much more stable than it is: of 36 with such moments, the U lowered the energy above the hull in 28, and by over 100 meV per atom in 11."]}, "run_times": {"this_property": ["Our DFT code, r²SCAN+U single point, 155 runs (spin-polarised): from 16 s (18 atoms, 120 k-points) to 9.6 min (144 atoms, 21 k-points) on 16 vCPUs, summing to 4.7 h.", "Our DFT code, PBEsol+U single point, 5 runs (18 atoms, spin-polarised): from 5 s (24 k-points, light settings) to 19 s (168 k-points) on 4 vCPUs, summing to 48 s.", "Our DFT code, PBEsol+U search for the lowest filling of the orbitals, 2 runs (18 atoms, 12 k-points, spin-polarised, light settings): 6 to 48 s each on 4 vCPUs (Intel Xeon).", "Our DFT code, PBEsol+U relaxation (18 atoms, 45 k-points, spin-polarised, 6 steps): 18 s on 4 vCPUs (Intel Xeon Platinum 8488C).", "Our DFT code, PBEsol+U single point with band energies, 2 runs (18 atoms, 168 k-points, spin-polarised): 7 s (bands at 30 k-points) and 15 s (bands at 108 k-points) on 16 vCPUs (AMD EPYC).", "Our DFT code, PBEsol+U single point with band energies (18 atoms, 168 k-points, bands at 10 k-points, spin-polarised): 35 s on 4 vCPUs (Intel Xeon Platinum 8488C).", "Our DFT code, PBEsol+U DFPT permittivity and Born charges with their ground state (18 atoms, 75 k-points, spin-polarised): 43 s on one H100 GPU.", "phonopy, phonon spectrum and thermal properties from given force constants (18 atoms): 7 s on 4 vCPUs (AMD EPYC).", "phonopy, phonon density of states from given force constants (18 atoms): 3 s on 4 vCPUs (AMD EPYC).", "phonopy, phonon dispersion from given force constants (18 atoms): 2 s on 4 vCPUs (AMD EPYC).", "Together these used 76 vCPU-hours and 43 s of an H100."]}}